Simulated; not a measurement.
{"formula": "BaVO3", "space_group": "Pm-3m", "property": "vacancy", "of": {"defect": "Ba vacancy", "charge": 0}, "method": {"name": "r²SCAN+U (U = 1 eV on V) supercell, relaxed in a fixed cell", "program": "dft"}, "notes": ["The remaining notes are on the crystal's structure and ground state.", "A real form can lie above another if it is made at high pressure or temperature. DFT can also misrank two forms, as r²SCAN puts rutile above anatase, and hcp Co above bcc.", "r²SCAN+U can choose the wrong magnetic order, or give one to a crystal that really has none.", "A U can give moments to a compound with one d electron that really has none, as it does the metal SrVO₃, and VO₂, whose ions really pair."], "caution": "The crystal's structure or ground state is in some doubt; see the notes after the results.", "values": {"formation_energy_with_its_atom_put_in_its_element_eV": null, "element_as": null, "change_of_net_moment_muB": null}, "structure": {"cell": {"a": 3.939}, "sites": [["Ba", "1a", 0, 0, 0], ["V", "1b", 0.5, 0.5, 0.5], ["O", "3c", 0, 0.5, 0.5]], "relaxed_in": "r²SCAN+U (U = 1 eV on V)", "starting_structure": "a calculated one from the Materials Project"}, "ground_state": {"method": "r²SCAN+U", "program": "dft", "energy_above_hull_meV_per_atom": 95, "magnetic_order": "ferromagnetic"}, "notes_on_the_results": {"notes": ["Its energy isn't settled. The crystal itself has a lower form, into which the defect lets it relax. With the atom put back, the supercell of 60 atoms relaxes to 10 meV per atom under the crystal, or 0.62 eV in all. There O has moved furthest, by 0.15 Å, and to within 0.1 Å the space group is C2/m. It changes the moments of atoms over 5.6 Å away by up to 0.4 μB, so the supercell has left the crystal's magnetic state. In a supercell of 60 atoms that repeats every 9.6 Å, the calculation gave 6.14 eV for the vacancy, against bcc Ba (space group Im-3m). The vacancy is set against the supercell relaxed without it, which lies 0.62 eV under the undistorted crystal. The cell's net moment changed by −2.00 μB. A lone vacancy's energy in this crystal may be very different, so nothing here counts as a value. A learned potential (PET-OMat) finds the crystal itself ready to distort, as DFT does, so DFT started from the undistorted crystal. Other minima weren't looked for, and one may be lower.", "The remaining notes are on the crystal's structure and ground state.", "Another structure of this formula, one from the Materials Project in space group C2, lies 29 meV per atom below the crystal.", "The lowest calculated mixture of competing phases rests on the fitted energy of V, with which that metal's compounds are usually off by 0.1 eV for each of its atoms, and seldom by over 0.3. Alloys and other metal-rich compounds of V are left out in r²SCAN+U, and one of them might lower the mixture.", "The V ions lie on a symmetry axis and, by a rough count from the net moment, may have their d level partly filled, and no run started from a Jahn–Teller distortion that alternates from ion to ion. So r²SCAN+U could have missed a gap that needs such a distortion, or an order of the orbitals or charges.", "The crystal comes out as a metal with its U, which suits insulators: a U favours moments, and an order of charges or orbitals that would open a gap can be missed."]}, "run_times": {"this_property": ["The learned potential PET-OMat, relaxations of a supercell with a vacancy (59 atoms, 1 defect position): 28 s on 16 vCPUs (AMD EPYC).", "r²SCAN+U relaxation in a fixed cell, 2 runs (3×3×3 k-mesh, spin-polarised): 2.0 min (60 atoms, 10 steps) and 2.3 min (59 atoms, 13 steps) on 16 vCPUs (AMD EPYC).", "r²SCAN+U single point, 2 runs (5 atoms, spin-polarised): 14 s (324 k-points) and 59 s (2,592 k-points) on 4 vCPUs (AMD EPYC).", "r²SCAN+U single point, 2 runs (6×6×6 k-mesh, spin-polarised): 5.1 min (60 atoms) and 6.7 min (59 atoms) on 16 vCPUs (AMD EPYC).", "Together these used 4.5 vCPU-hours.", "Its runs, timed or not, include those on the perfect crystal, but not any shared ones behind its element's energy."]}}